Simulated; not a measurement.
{"formula": "ThZr2Sn", "space_group": "Cmcm", "property": "Bader charges", "method": {"name": "r²SCAN, with Bader's analysis of the density", "program": "our DFT code", "known_error": "In our tests on over 100 crystals, our DFT code's and VASP's mean charges of an element differed by 0.01 e in the median, and by about 0.3 e at most, in perchlorates, where our DFT code's match a calculation with all the electrons."}, "notes": ["A Bader charge is not an oxidation state: in a salt it's usually smaller, and in an alloy it also counts how the atoms share the space.", "Our own script averages the atoms' charges, and gives any maximum of the density on a bond between two like atoms of a non-metal or metalloid to those atoms.", "Electrons between the atoms, as in an electride, count as an atom's unless the density has a maximum there.", "The values leave out spin–orbit coupling."], "values": {"mean_charges_e": {"Th": 1.24, "Zr": 0.4, "Sn": -1.87}, "mean_basin_volumes_Å3": {"Th": 28.9, "Zr": 21.5, "Sn": 34.5}, "electrons_outside_the_atoms_per_formula_unit": 0.17}, "structure": {"cell": {"a": 4.411, "b": 22.021, "c": 4.419}, "sites": [["Th", "4c", 0, 0.1952, 0.25], ["Zr", "4c", 0, 0.5511, 0.25], ["Zr", "4c", 0, 0.9485, 0.25], ["Sn", "4c", 0, 0.3465, 0.25]], "relaxed_in": "r²SCAN", "starting_structure": "a calculated one from the Alexandria database"}, "ground_state": {"method": "r²SCAN", "program": "our DFT code", "energy_above_hull_meV_per_atom": 0, "magnetic_order": "none"}, "notes_on_the_results": {"notes": ["The density has maxima away from the nuclei, whose 0.17 electrons per formula unit belong to no atom."]}, "run_times": {"this_property": ["Our DFT code, r²SCAN single point with Bader charges (8 atoms, 480 k-points): 56 s on 4 vCPUs (Intel Xeon)."]}}